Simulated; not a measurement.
{"material": "amorphous Ti₅₆Ta₄₄ oxide", "family": "optical oxide films and glasses", "design": {"base": "Ta", "second": "Ti", "second_percent": 56, "third": null, "third_percent": 0, "fourth": null, "fourth_percent": 0}, "nominal_atomic_percent": {"O": 68.94, "Ta": 13.66, "Ti": 17.39}, "method": "One cell of this glass, which learned potentials quenched from the melt and DFT then relaxed. One cell's values scatter about the glass's. Springs kept the hot anions from pairing. So fast a quench leaves more disorder than a real glass has, and the composition may really crystallise or unmix. VASP then calculated the cells in r²SCAN+rVV10 at one k-point, without spin. A cell counts as relaxed if no force is over 0.15 eV/Å. A learned potential proposes how the ions follow a strain or a field, and directions in which it slides are pinned. That can leave one cell's modulus a fifth too high. The moduli are Voigt's averages, an upper bound. Neighbours are counted within 1.32 times the cation's usual distance to its three nearest anions, and their means are over the cations. The mean bond length averages each kind of bond's median. The formation energy is from the elements' crystals and molecules, whose runs had their own cutoff and k-meshes, with no correction. The electrons' responses are plain r²SCAN's. The spectrum is of independent electrons on a finer mesh, with the empty bands raised by HSE06's shift. Tauc's line is fitted where α is 30,000 to 200,000 per cm, and no gap is given where it ends well below the cells' lowest transitions. The index is at 633 nm, from ε∞ in a finite field, with that spectrum's dispersion.", "check_against_measurements": {"summary": "Against measurements on dense films and bulk glasses of oxides and oxynitrides, this method's mean error, and its root-mean-square error in a change, were: density 1% low and 5% (45 cases); Young's modulus 18% low and 21% (29 cases); index 1% high and 3% (34 cases); dielectric constant κ 3% low and 37% (76 cases); Tauc gap 13% low and 23% (31 cases, and 1 with no value). Over amorphous materials of all sorts, they were 1% high and 2% for 50 bond lengths, and 1% high and 13% for 53 coordination numbers. No formation energy or thermal conductivity was compared.", "properties": {"density": {"bar": "met", "least_change_taken_as_resolved": "12%"}, "Young's modulus": {"bar": "missed, with an error in a change of 21% (23% among films), against a bar of 11% and 64% for predicting no change", "least_change_taken_as_resolved": "26%"}, "refractive index": {"bar": "missed, with an error in a change of 4.1% among films, against a bar of 3.5% and 19% for predicting no change", "least_change_taken_as_resolved": "7%"}, "dielectric constant κ": {"bar": "missed, with an error in a change of 37% (45% among films), against a bar of 15% and 90% for predicting no change", "least_change_taken_as_resolved": "57%"}, "Tauc gap": {"bar": "missed, with an error in a change of 23%, against a bar of 9% and 39% for predicting no change", "least_change_taken_as_resolved": "26%"}, "mean bond length": {"bar": "missed, with an error in a change of 2.7% among films, against a bar of 2% and 22% for predicting no change", "least_change_taken_as_resolved": "4%"}, "mean coordination number": {"bar": "missed, with an error in a change of 13% (15% among films), against a bar of 10% and 69% for predicting no change", "least_change_taken_as_resolved": "17%"}}}, "atoms_in_the_cell": {"O": 71, "Ta": 14, "Ti": 18}, "density_g_per_cm3": 5.876, "youngs_modulus_gpa": 100.565, "mean_coordination": 5.594, "mean_bond_length_angstrom": 1.943, "formation_energy_ev_per_atom": -3.139, "bulk_modulus_gpa": 93.415, "shear_modulus_gpa": 38.076, "failures": [], "structure_from_the_learned_potential": {"cubic_cell_side_angstrom": 10.857, "positions_angstrom": {"O": [[5.664, 3.191, 0.257], [9.291, 9.61, 3.167], [9.179, 2.633, 1.12], [6.451, 9.14, 1.475], [7.383, 1.613, 4.435], [0.98, 8.91, 3.732], [1.018, 9.754, 1.42], [0.748, 4.007, 1.98], [3.539, 6.847, 8.389], [1.259, 7.369, 1.543], [1.948, 5.945, 10.302], [3.079, 1.94, 7.184], [8.028, 5.34, 4.284], [10.009, 7.77, 0.391], [8.166, 3.262, 6.29], [5.752, 2.451, 8.031], [7.786, 2.299, 9.78], [1.655, 5.423, 3.775], [8.368, 7.637, 2.081], [2.04, 2.416, 3.605], [10.055, 5.48, 10.242], [9.552, 0.303, 8.213], [3.959, 10.645, 8.341], [9.782, 0.861, 5.54], [4.654, 5.083, 3.142], [7.684, 4.705, 10.658], [2.061, 1.624, 0.845], [6.47, 7.713, 4.147], [2.669, 8.845, 6.734], [2.084, 8.68, 9.718], [10.259, 9.258, 6.101], [1.71, 0.281, 5.2], [6.097, 4.09, 5.269], [0.01, 7.413, 8.588], [0.074, 0.759, 3.047], [0.946, 2.754, 6.061], [9.387, 5.22, 1.842], [6.568, 5.876, 1.68], [10.282, 6.856, 3.593], [3.311, 4.275, 1.25], [4.954, 1.593, 5.115], [7.082, 4.879, 8.057], [6.851, 3.226, 2.617], [4.943, 8.79, 9.982], [9.629, 5.37, 7.183], [7.474, 7.36, 10.061], [1.449, 4.711, 8.067], [7.666, 9.572, 5.198], [5.574, 8.593, 7.486], [7.254, 0.601, 6.92], [5.881, 10.376, 3.504], [9.986, 2.878, 7.864], [6.093, 6.316, 6.22], [4.219, 4.513, 7.523], [10.27, 0.573, 10.782], [3.461, 6.522, 5.58], [3.347, 3.129, 9.669], [3.376, 8.411, 3.792], [8.421, 7.105, 6.12], [6.609, 0.922, 1.456], [3.436, 3.797, 5.037], [10.11, 3.822, 4.48], [4.493, 0.976, 10.533], [4.314, 2.155, 2.445], [3.856, 7.232, 1.351], [3.798, 9.929, 1.379], [8.084, 8.914, 7.697], [6.905, 10.382, 9.941], [0.017, 3.119, 9.989], [4.937, 5.359, 10.103], [0.761, 6.979, 5.918]], "Ta": [[2.645, 8.649, 2.127], [4.154, 1.649, 8.617], [7.754, 5.235, 6.241], [4.716, 5.651, 1.154], [6.575, 2.087, 6.106], [5.843, 1.348, 3.349], [3.499, 8.765, 8.448], [6.744, 8.799, 9.071], [9.553, 1.689, 9.448], [10.388, 8.215, 2.351], [3.085, 5.109, 8.98], [8.462, 6.403, 0.547], [2.768, 4.046, 3.203], [7.332, 9.047, 3.211]], "Ti": [[2.308, 7.835, 5.278], [0.606, 0.646, 1.329], [10.592, 4.572, 8.56], [3.718, 2.34, 0.68], [6.464, 4.076, 9.506], [10.021, 2.646, 5.898], [2.413, 2.013, 5.433], [8.842, 10.387, 6.68], [0.197, 10.531, 4.51], [6.82, 8.112, 6.03], [10.328, 3.969, 0.723], [7.294, 2.49, 0.877], [5.411, 10.175, 0.445], [0.825, 7.388, 10.251], [10.247, 7.467, 6.854], [6.594, 4.833, 3.386], [10.691, 5.066, 3.364], [4.509, 5.11, 5.89]]}}, "structure_relaxed_by_dft": {"cubic_cell_side_angstrom": 10.859, "positions_angstrom": {"O": [[5.676, 3.099, 0.168], [9.271, 9.631, 3.163], [9.178, 2.651, 1.153], [6.439, 9.129, 1.469], [7.367, 1.629, 4.397], [0.97, 8.927, 3.707], [1.011, 9.772, 1.404], [0.78, 4.03, 1.985], [3.576, 6.839, 8.423], [1.246, 7.386, 1.54], [1.933, 5.954, 10.295], [3.075, 1.925, 7.188], [8.036, 5.317, 4.294], [10.0, 7.785, 0.385], [8.193, 3.253, 6.254], [5.745, 2.413, 7.991], [7.822, 2.284, 9.778], [1.7, 5.45, 3.767], [8.373, 7.644, 2.083], [2.018, 2.408, 3.617], [10.04, 5.481, 10.245], [9.598, 0.276, 8.204], [3.985, 10.63, 8.326], [9.789, 0.86, 5.539], [4.665, 5.109, 3.147], [7.679, 4.686, 10.693], [2.042, 1.663, 0.867], [6.478, 7.676, 4.137], [2.64, 8.819, 6.748], [2.092, 8.687, 9.719], [10.25, 9.246, 6.076], [1.721, 0.27, 5.204], [6.11, 4.074, 5.289], [0.002, 7.421, 8.582], [0.08, 0.768, 3.061], [0.966, 2.768, 6.066], [9.409, 5.236, 1.85], [6.575, 5.896, 1.678], [10.28, 6.875, 3.6], [3.337, 4.295, 1.245], [4.948, 1.588, 5.113], [7.078, 4.833, 8.048], [6.812, 3.244, 2.579], [4.94, 8.789, 9.993], [9.639, 5.351, 7.178], [7.471, 7.353, 10.065], [1.46, 4.704, 8.07], [7.647, 9.561, 5.195], [5.568, 8.589, 7.484], [7.287, 0.613, 6.896], [5.868, 10.371, 3.506], [10.011, 2.87, 7.857], [6.104, 6.305, 6.215], [4.236, 4.505, 7.545], [10.256, 0.578, 10.805], [3.457, 6.502, 5.613], [3.35, 3.135, 9.677], [3.373, 8.419, 3.825], [8.426, 7.102, 6.126], [6.589, 0.913, 1.454], [3.449, 3.8, 5.029], [10.143, 3.832, 4.466], [4.436, 0.947, 10.538], [4.295, 2.205, 2.445], [3.826, 7.282, 1.354], [3.79, 9.951, 1.421], [8.071, 8.924, 7.694], [6.891, 10.398, 9.935], [0.007, 3.127, 9.996], [4.944, 5.359, 10.144], [0.752, 6.947, 5.903]], "Ta": [[2.618, 8.678, 2.158], [4.154, 1.634, 8.616], [7.773, 5.221, 6.259], [4.699, 5.706, 1.185], [6.571, 2.106, 6.095], [5.826, 1.344, 3.339], [3.506, 8.756, 8.44], [6.735, 8.803, 9.077], [9.573, 1.677, 9.434], [10.369, 8.233, 2.342], [3.089, 5.1, 8.999], [8.473, 6.409, 0.543], [2.778, 4.028, 3.199], [7.322, 9.043, 3.213]], "Ti": [[2.307, 7.804, 5.281], [0.596, 0.661, 1.341], [10.602, 4.564, 8.567], [3.707, 2.342, 0.668], [6.446, 4.109, 9.543], [10.042, 2.655, 5.883], [2.417, 2.006, 5.434], [8.841, 10.398, 6.687], [0.195, 10.539, 4.522], [6.822, 8.108, 6.031], [10.34, 3.976, 0.747], [7.306, 2.478, 0.871], [5.398, 10.173, 0.455], [0.827, 7.406, 10.248], [10.252, 7.472, 6.846], [6.609, 4.862, 3.365], [10.728, 5.103, 3.374], [4.521, 5.097, 5.908]]}}, "run_times": ["melt and quench on the learned potential PET-MAD-S 1.6 (with VASP's single points, to correct its pressure), 6 runs (100 to 103 atoms): 5,602 to 8,747 s each on 4 vCPUs (AMD EPYC).", "r²SCAN+rVV10 relaxation in VASP, 6 runs (100 to 103 atoms): 804 to 8,308 s each on 16 vCPUs (AMD EPYC, Intel Xeon).", "r²SCAN response to a field in VASP, 4 runs (100 to 103 atoms): 965 to 2,512 s each on 16 vCPUs (AMD EPYC, Intel Xeon).", "r²SCAN+rVV10 force constants in VASP, 4 runs (100 to 103 atoms): 525 to 938 s each on 16 vCPUs (AMD EPYC, Intel Xeon).", "r²SCAN+rVV10 elastic constants in VASP, 5 runs (100 to 103 atoms): 975 to 1,702 s each on 16 vCPUs (AMD EPYC).", "HSE06 levels in VASP, 4 runs (100 to 103 atoms): 255 to 347 s each on 16 vCPUs (AMD EPYC).", "r²SCAN optical spectrum in VASP, 4 runs (100 to 103 atoms): 924 to 1,080 s each on 16 vCPUs (AMD EPYC).", "r²SCAN+rVV10 elastic constants in VASP, with no result: 1,097 s on 16 vCPUs (AMD EPYC)."]}